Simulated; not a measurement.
{"formula": "Pd2Pt3In2", "space_group": "C2/m", "property": "Bader charges", "method": {"name": "r²SCAN, with Bader's analysis of the density", "program": "our DFT code", "known_error": "In our tests on over 100 crystals, our DFT code's and VASP's mean charges of an element differed by 0.01 e in the median, and by about 0.3 e at most, in perchlorates, where our DFT code's match a calculation with all the electrons."}, "notes": ["Sites are numbered by element in the order of the structure's list, and are given only where an element's atoms differ by 0.05 e or more.", "A Bader charge is not an oxidation state: in a salt it's usually smaller, and in an alloy it also counts how the atoms share the space.", "Our own script averages the atoms' charges, and gives any maximum of the density on a bond between two like atoms of a non-metal or metalloid to those atoms.", "Electrons between the atoms, as in an electride, count as an atom's unless the density has a maximum there.", "The values leave out spin–orbit coupling."], "structure": {"cell": {"a": 8.788, "b": 4.037, "c": 6.572, "beta": 99.62}, "sites": [["Pd", "4i", 0.1396, 0, 0.4235], ["Pt", "2a", 0, 0, 0], ["Pt", "4i", 0.2825, 0, 0.8523], ["In", "4i", 0.4242, 0, 0.2742]], "relaxed_in": "r²SCAN", "starting_structure": "a calculated one from the Alexandria database"}, "values": {"mean_charges_e": {"Pd": -0.24, "Pt": -0.46, "In": 0.92}, "charges_of_unlike_sites_e": {"Pt1": -0.4, "Pt2": -0.49}, "mean_basin_volumes_Å3": {"Pd": 16.4, "Pt": 17.9, "In": 14.2}}, "ground_state": {"method": "r²SCAN", "program": "our DFT code", "energy_above_hull_meV_per_atom": 74, "magnetic_order": "none"}, "run_times": {"this_property": ["Our DFT code, r²SCAN single point with Bader charges (7 atoms, 784 k-points): 14 s on 16 vCPUs (AMD EPYC)."]}}